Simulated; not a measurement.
{"formula": "Rb2KBiBr6", "space_group": "P2_1/c", "property": "refractive index and optical absorption", "method": {"name": "r²SCAN+rVV10 by independent particles, moved to HSE06's gap, without excitons, local fields, phonons or spin–orbit coupling", "program": "dft", "known_error": "In our tests on 54 crystals with direct gaps over 1.2 eV, it missed the refractive index measured below the gap by 3% on average, while Abbe numbers were about a quarter too high, and absorption near the edge was often only half the measured."}, "notes": ["If p, d or f levels of Bi form a band edge, spin–orbit coupling mixes them, which can brighten a weak or forbidden transition, though not one that parity forbids.", "The onsets share the error of HSE06's gap. In our tests on 56 compounds of Tl, Pb or Bi, HSE06 without spin–orbit coupling missed the measured gap by 0.5 eV on average, and was usually too wide.", "Coordinates of k are in the reciprocal axes of the conventional cell.", "The remaining notes are on the crystal's structure and ground state.", "Without spin–orbit coupling, the gap in r²SCAN+rVV10 of a compound of Pb, Bi or Po can be far wider than the real one, as it is in PbTe and Bi₂Te₃.", "With spin–orbit coupling a gap in r²SCAN+rVV10 is usually too narrow, so it needn't be nearer the real one than the gap without."], "caution": "Some of these results are doubtful; see the notes after them.", "structure": {"cell": {"a": 7.668, "b": 8.534, "c": 13.586, "beta": 123.29}, "sites": [["Rb", "4e", 0.2119, 0.093, 0.751], ["K", "2a", 0, 0, 0], ["Bi", "2d", 0.5, 0, 0.5], ["Br", "4e", 0.1368, 0.1719, 0.4469], ["Br", "4e", 0.2785, 0.7079, 0.4402], ["Br", "4e", 0.383, 0.0364, 0.2624]], "relaxed_in": "r²SCAN+rVV10", "starting_structure": "a calculated one from the Alexandria database"}, "values": {"refractive_index_at_long_wavelengths": 1.87, "electronic_permittivity": 3.48, "refractive_index_at_589_nm": 1.93, "refractive_index_at_589_nm_by_polarisation": {"at 8° from a": 1.93, "nearly perpendicular to the ab plane": 1.93, "along b": 1.94}, "birefringence_at_long_wavelengths": 0.012, "birefringence_at_589_nm": 0.013, "abbe_number": 18, "onset_of_direct_absorption_at_1_per_μm_eV": 4.48, "onset_above_band_gap_eV": 0.07, "onset_of_direct_absorption_at_10_per_μm_eV": 4.57, "direct_absorption_at_589_nm_per_μm": 0, "efficiency_of_an_ideal_solar_cell_0.5_μm_thick_by_direct_absorption_percent": 0.0}, "ground_state": {"method": "r²SCAN+rVV10", "program": "dft", "energy_above_hull_meV_per_atom": 13, "magnetic_order": "none"}, "notes_on_the_results": {"notes": ["Every transition is moved up by 0.46 eV, which makes the least direct gap 4.48 eV, as in HSE06. The band gap in HSE06 is 4.41 eV, and without phonons nothing is absorbed between the two.", "The transition across r²SCAN+rVV10's least direct gap, at the zone-boundary point k = (0.5, 0, 0), is weak: its Kane energy 2|p|²/m is 0.91 eV, as a mean over polarisations. Several states lie at each end, and the Kane energy is summed over those at one end. The first transition at that point whose mean Kane energy is 1 eV or more lies 0.06 eV higher. But absorption is strong just above that gap, so the transition across the least direct gap doesn't describe the edge.", "The polarisations' onsets lie close together: their spread, from where one reaches 1 per μm to where all do, is 0.04 eV.", "Up to 11 eV, the mean ε₂, smoothed by 0.1 eV, has peaks of 6.8 at 4.9 eV, 9.3 at 5.8 eV and 4.3 at 8.6 eV.", "Spin–orbit coupling, which is left out, narrows the least direct gap by 1.07 eV, and may move the onsets by as much."]}, "run_times": {"this_property": ["HSE06 single point with band energies (20 atoms, 8 k-points, bands at 5 k-points): 36 s on 32 vCPUs (Intel Xeon).", "r²SCAN+rVV10 single point with independent-particle optics (20 atoms, 24 k-points, 12-point k-mesh for the optics, 209 bands, k·p interpolation between the k-points): 40 s on 16 vCPUs (Intel Xeon).", "r²SCAN+rVV10 single point with independent-particle optics (20 atoms, 24 k-points, 1 k-point for the optics, 58 empty bands): 37 s on 16 vCPUs (Intel Xeon).", "Together these used 40 vCPU-minutes."]}}